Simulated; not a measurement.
{"formula": "La4Si2O7Se3", "space_group": "I4_1/amd", "property": "point defect", "of": {"defect": "O vacancy", "site": ["O", "16h", 0, 0.0274, 0.1698]}, "method": {"name": "DD-RSH-CAM supercell at one k-point, with the atoms held where r²SCAN left them after a search in PBEsol, and corrected for its size", "program": "VASP 6.6.1, with our DFT code for the band gap and the permittivities, and pydefect 0.10.1 for the correction", "known_error": "Seven anion vacancies' levels were 0.2 eV from measured ones on average."}, "notes": ["In our tests on nine oxides of Zn, Cd or main-group metals, DD-RSH-CAM's gap was always wider than the measured one, by 0.7 eV on average. So this gap may be too wide, and levels may lie nearer one edge or both than is given.", "The remaining notes are on the crystal's structure and ground state.", "The gap in r²SCAN is typically 20 to 30% too narrow, by our tests."], "caution": "Some of these results are doubtful; see the notes after them.", "values": {"host_band_gap_eV": 3.89, "stable_charges": [2, 0], "further_charges_may_be_stable": true, "transition_levels": [{"charges": "+2/0", "above_valence_band_eV": 1.84, "below_conduction_band_eV": 2.05}]}, "structure": {"origin_choice": 2, "cell": {"a": 12.307, "c": 14.75}, "sites": [["La", "16g", 0.1719, 0.4219, 0.875], ["La", "16h", 0, 0.0094, 0.3343], ["Si", "16h", 0, 0.1266, 0.0944], ["O", "8e", 0, 0.25, 0.1376], ["O", "16h", 0, 0.0274, 0.1698], ["O", "32i", 0.1155, 0.1098, 0.0421], ["Se", "4a", 0, 0.75, 0.125], ["Se", "4b", 0, 0.25, 0.375], ["Se", "16f", 0.3529, 0, 0]], "relaxed_in": "r²SCAN", "starting_structure": "a calculated one from the Materials Project"}, "ground_state": {"method": "r²SCAN", "program": "our DFT code", "energy_above_hull_meV_per_atom": 0, "magnetic_order": "none"}, "notes_on_the_results": {"notes": ["Charges from +2 to 0 were calculated, in a supercell of 64 atoms whose images lie 11.4 Å apart. There, at one mean-value k-point, away from Γ, VASP relaxed eight defect structures with PBEsol, and then, with r²SCAN, the best at each charge that the defect held. A relaxation stops, often at its first step in the second functional, once it is predicted to gain under 4 meV more in the first or 8 meV in the second, and that gain is counted. One that runs out of steps may have up to 50 meV left. The size correction (after Kumagai and Oba) uses a static permittivity of 17.6 to 18.1 by axis. Of three sites it is on the one that is lowest at a charge of +2, by 0.28 and 2.33 eV in PBEsol. Its other charges were started only there, and on another site its levels may differ.", "VASP then ran DD-RSH-CAM on three of the defect's structures and on the perfect cell, with the atoms held. Those are the states that were stable in r²SCAN or might become so, and the hybrid hasn't tested any other charge. The valence-band top is the perfect cell's highest level, moved by r²SCAN's step from its k-point to the true top, and the gap of 3.9 eV is DD-RSH-CAM's by our DFT code. DD-RSH-CAM's share of exact exchange falls from 100% at short range to 19% at long range, which is the inverse of the crystal's electronic permittivity, and is half way between at 0.4 Å.", "As the Fermi level rises through the gap, the defect's charge goes from +2 to 0. (+2/0) lies 1.84 eV above the valence-band top and 2.05 eV below the conduction-band bottom. It takes more than one electron at once (negative U), and there the charge +1 lies 0.31 eV higher. No negative state was found to be stable in the gap.", "Counting from the valence-band top, the study from r²SCAN's energies, in HSE06's gap of 3.3 eV, has (+2/0) at 1.35 eV. That puts (+2/0) 1.98 eV below HSE06's conduction-band bottom.", "At a charge of +2, its nearest Si (at first 1.65 Å away) moves about 0.9 Å outwards. At a charge of 0, its nearest Si (at first 1.65 Å away) moves about 0.2 Å inwards.", "At a charge of 0, DD-RSH-CAM leaves a force of 0.8 eV/Å, net of any in the perfect cell, on an atom, so that state might gain up to some tenths of an eV by relaxing.", "Much of the conduction-band bottom lies on La, whose 4f levels r²SCAN misplaces, so the defect's levels are less sure than usual. No run was made at a negative charge, since the search stops where PBEsol shows no level of the defect's own for more electrons, so such a state isn't ruled out."]}, "run_times": {"this_property": ["Our DFT code, r²SCAN DFPT permittivity and Born charges with their ground state (64 atoms, 16 k-points, further k-points of its own for the field's response): 5 s on one H100 GPU.", "Our DFT code, RPA@r²SCAN dielectric matrix at one q-point with its ground state (64 atoms, 1 k-point, 4,660 empty bands, 100 eV screening cutoff): 18 min on 16 vCPUs (AMD EPYC).", "Our DFT code, DD-RSH-CAM single point (64 atoms, 2×2×2 k-mesh): 7.4 min on 32 vCPUs (AMD EPYC).", "Our DFT code, DD-RSH-CAM's screened stand-in single point with band energies (64 atoms, 2×2×2 k-mesh, bands at 1 k-point): 8.8 min on 32 vCPUs (AMD EPYC).", "Our DFT code, r²SCAN single point (64 atoms, 2×2×2 k-mesh): 23 s on 4 vCPUs (AMD EPYC).", "Our DFT code, HSE06 single point with band energies (64 atoms, 2×2×2 k-mesh, bands at 1 k-point): 14 min on 32 vCPUs (AMD EPYC).", "Our DFT code, r²SCAN single point with band energies (64 atoms, 16 k-points, bands at 4 k-points): 23 s on 16 vCPUs (AMD EPYC).", "Our DFT code, r²SCAN DFPT Γ-point phonons, permittivity and Born charges with their ground state (64 atoms, 16 k-points, further k-points of its own for the field's response): 5.2 min on 16 vCPUs (AMD EPYC).", "pydefect, finite-size charge corrections, 10 runs: 2 to 3 s each on 4 vCPUs (AMD EPYC), summing to 25 s.", "Its runs, timed or not, include those on the perfect crystal, and the semilocal search for the defect's structures."]}}